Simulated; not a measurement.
{"formula": "GeVTe6", "space_group": "C2/m", "property": "band gap and magnetic moments under pressure", "method": {"name": "r²SCAN+rVV10, from cells of slightly less and more volume with the shape and atoms relaxed, at 0 K", "program": "dft", "known_error": "In our tests of r²SCAN on nine mostly stiff crystals without moments, the gap's dE/d ln V was on average 1.0 eV from the measured one and its dE/dP 7 meV per GPa, though a soft crystal's error per GPa can be many times that, and those tests say nothing of a magnet's slopes."}, "notes": ["Its molecules, chains or layers are only weakly bound to one another, so the modulus, and any slope per GPa, is rough.", "The slopes leave out spin–orbit coupling, which can change them.", "The remaining notes are on the crystal's structure and ground state.", "r²SCAN+rVV10 can choose the wrong magnetic order, or give one to a crystal that really has none."], "caution": "The crystal's structure or ground state is in some doubt; see the notes after the results.", "values": {"gap_slope_with_pressure_meV_per_GPa": -100.0, "gap_slope_with_log_volume_eV": 2.21, "least_direct_gap_slope_with_log_volume_eV": 1.11, "log_moment_slope_with_log_volume": 0.63, "hydrostatic_bulk_modulus_GPa": 22.1}, "structure": {"cell": {"a": 14.208, "b": 3.934, "c": 17.427, "beta": 105.24}, "sites": [["Ge", "4i", 0.221, 0, 0.4054], ["V", "4i", 0.2339, 0, 0.2602], ["Te", "4i", 0.0917, 0, 0.1165], ["Te", "4i", 0.1285, 0, 0.6526], ["Te", "4i", 0.1809, 0, 0.8159], ["Te", "4i", 0.3449, 0, 0.9828], ["Te", "4i", 0.3755, 0, 0.5379], ["Te", "4i", 0.4103, 0, 0.7457]], "relaxed_in": "r²SCAN+rVV10", "starting_structure": "a calculated one from the Open Quantum Materials Database"}, "ground_state": {"method": "r²SCAN+rVV10", "program": "dft", "energy_above_hull_meV_per_atom": 30, "band_gap_eV": 0.22, "band_gap_with_spin_orbit_eV": 0.16, "magnetic_order": "antiferromagnetic"}, "notes_on_the_results": {"notes": ["With 1% less and more volume (steps of 0.01 in ln V), and the shape and atoms relaxed, in the same magnetic order, the pressure changes by +0.23 and −0.21 GPa, which is a bulk modulus of 22.1 GPa. Each 1% of volume changes a by 0.61%, b by 0.09% and c by 0.30%, and the angles too.", "The r²SCAN+rVV10 gap changes by −22 meV when squeezed and by +23 meV when stretched, so dE/d ln V is 2.21 eV and dE/dP is −100.0 meV per GPa.", "The least direct gap changes by −10 meV when squeezed and by +12 meV when stretched, so its dE/d ln V is 1.11 eV and its dE/dP is −50.2 meV per GPa.", "The integral of the spin density's size, which is 0.29 μB per atom, changes by −0.63% when squeezed and by +0.64% when stretched, so d ln m/d ln V is 0.63.", "The remaining notes are on the crystal's structure and ground state.", "In rougher runs, whose k-points may differ, another magnetic order lies only 2.2 meV per V above the one that is given, and has a gap in r²SCAN+rVV10 that is about 0.3 eV narrower.", "Calculated moments can open a gap as narrow as this crystal's in one that is really a metal, as r²SCAN's do in TaSe₂, though a real gap may also be wider."]}, "run_times": {"this_property": ["r²SCAN+rVV10 relaxation in a fixed cell, 7 runs (16 atoms, 90 k-points, spin-polarised): from 42 s (1 step) to 3.4 min (7 steps) on 16 vCPUs (AMD EPYC), summing to 17 min.", "r²SCAN+rVV10 single point with band energies, 3 runs (16 atoms, 90 k-points, spin-polarised): from 77 s (bands at 90 k-points) to 1.9 min (bands at 99 k-points) on 16 vCPUs (AMD EPYC), summing to 4.7 min.", "Together these used 5.7 vCPU-hours."]}}